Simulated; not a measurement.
{"formula": "Ca2HfTiP4", "space_group": "P2/m", "property": "electric field gradients and quadrupole couplings", "method": {"name": "r²SCAN", "program": "dft", "known_error": "In our tests on 74 crystals, 83 quadrupole couplings of various elements lay typically 10% from the measured ones, and within 25% four times in five, though small ones can be far off."}, "notes": ["The gradients are for atoms at rest. Vzz is the tensor's principal value of largest size. A coupling is the size of eQVzz/h, for the isotope's tabulated quadrupole moment Q (Stone, IAEA, INDC(NDS)-0833, 2021). A site's number counts its element's sites in the structure's order.", "Spin–orbit coupling is left out, which can move the gradients at and beside Hf. In our tests it moved some heavy elements' by next to nothing, and Bi's in Bi₂Se₃ by over half."], "values": {"sites": {"Ca1": {"Vzz_1e21_V_per_m2": -0.28, "asymmetry": 0.24, "isotope": "43Ca", "quadrupole_coupling_size_MHz": 0.275, "highest_NQR_line_MHz": 0.059}, "Ca2": {"Vzz_1e21_V_per_m2": -0.26, "asymmetry": 0.52, "isotope": "43Ca", "quadrupole_coupling_size_MHz": 0.253, "highest_NQR_line_MHz": 0.053}, "Hf": {"Vzz_1e21_V_per_m2": -5.11, "asymmetry": 0.2, "isotope": "177Hf", "quadrupole_coupling_size_MHz": 417, "highest_NQR_line_MHz": 88.9}, "Ti": {"Vzz_1e21_V_per_m2": -1.19, "asymmetry": 0.08, "Vzz_axis": "at 52° to its shortest bond (to P)", "isotope": "49Ti", "quadrupole_coupling_size_MHz": 7.12, "highest_NQR_line_MHz": 1.52}, "P1": {"Vzz_1e21_V_per_m2": 1.59, "asymmetry": 0.63}, "P2": {"Vzz_1e21_V_per_m2": -1.64, "asymmetry": 0.36}}}, "structure": {"cell": {"a": 6.531, "b": 3.771, "c": 6.903, "beta": 108.4}, "sites": [["Ca", "1a", 0, 0, 0], ["Ca", "1e", 0.5, 0.5, 0], ["Hf", "1f", 0, 0.5, 0.5], ["Ti", "1g", 0.5, 0, 0.5], ["P", "2m", 0.2464, 0, 0.7189], ["P", "2n", 0.2687, 0.5, 0.2858]], "relaxed_in": "r²SCAN", "starting_structure": "a calculated one from the Alexandria database"}, "ground_state": {"method": "r²SCAN", "program": "dft", "energy_above_hull_meV_per_atom": 31, "magnetic_order": "none"}, "notes_on_the_results": {"notes": ["At Ca1, Ca2, Hf, P1 and P2, a coarser mesh of k-points may change the gradient by up to a quarter, or by 0.04 × 10²¹ V/m² where it is small."]}, "run_times": {"this_property": ["r²SCAN single point with electric field gradients, 2 runs (8 atoms): 17 s (1,170 k-points) and 30 s (2,420 k-points) on 16 vCPUs (AMD EPYC)."]}}